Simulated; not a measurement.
{"formula": "Hf2GeAs", "space_group": "R-3m", "property": "optical response and colour of a metal", "method": {"name": "r²SCAN", "program": "dft", "known_error": "In our tests on 21 metals, its reflectance near 633 nm missed the measured one by 4 percentage points in the median, but by 19 to 28 in copper, TiN and AuAl₂, and in an earlier test by 38 in VN."}, "notes": ["The spectrum is that of independent particles, without local fields or spin–orbit coupling. The free electrons' damping isn't calculated, but taken as 0.1 eV. The transitions between bands are smeared by 0.1 eV, and their lifetimes, which would smooth peaks and dips, are left out.", "A reflectance is a flat surface's at normal incidence, and the colour is that of its mirror reflection in daylight. They and ε are means over polarisations. The film is free-standing and has that mean ε, and the sunlight is AM1.5G. The sphere is far smaller than the wavelength, and a value for a range is a mean over photon energy.", "The lowest plasmon is taken as the first energy at which ε₁ rises through zero with an ε₂ under 2, or under 5 if that zero is sharp. The strongest peak of energy loss can lie far higher. Over 8 eV ε₁ often grazes zero, so the plasmon can be many eV wide, and another zero could have counted. Its energy hasn't been tested against measurement."], "structure": {"cell": {"a": 3.824, "c": 18.757}, "sites": [["Hf", "6c", 0, 0, 0.2518], ["Ge", "3a", 0, 0, 0], ["As", "3b", 0, 0, 0.5]], "relaxed_in": "r²SCAN", "starting_structure": "a calculated one from the Alexandria database"}, "values": {"unscreened_plasma_energy_of_free_electrons_eV": 5.37, "least_unscreened_plasma_energy_over_polarisations_eV": 5.26, "polarisation_of_plasmon_and_onset": "none, as they are those of the mean ε", "lowest_plasmon_eV": 18.96, "interband_onset_eV": null, "reflectance_percent": {"450 nm": 47, "550 nm": 45, "633 nm": 39, "650 nm": 38}, "permittivity_at_633_nm": {"ε1": 11, "ε2": 11}, "interband_ε2": {"0.5 eV": 10, "0.75 eV": 7.3, "1 eV": 7.3, "1.25 eV": 8.5, "1.5 eV": 9.1, "2 eV": 12, "3 eV": 16, "5 eV": 14}, "colour_CIELAB": {"L*": 73, "a*": -4, "b*": -3, "C*": 5}, "sunlight_absorbed_by_an_opaque_piece_percent": 51, "daylight_through_a_10_nm_film_percent": 27, "width_of_hyperbolic_range_eV": 0.0, "absorption_of_a_small_sphere_in_water_um2_per_um3": {"400 to 700 nm": 11, "700 to 1350 nm": 9.9}, "mean_interband_ε2_from_800_to_2500_nm": 8.1}, "ground_state": {"method": "r²SCAN", "program": "dft", "energy_above_hull_meV_per_atom": 26, "magnetic_order": "none"}, "notes_on_the_results": {"notes": ["The free electrons' plasma energy is 5.37 eV (5.4 across c and 5.3 along c). The mean ε₁ first rises through zero at 1.28 eV, but with an ε₂ of 10 that is too damped to count as a plasmon. The lowest zero that is sharp, or has little loss, is the plasmon at 18.96 eV.", "Up to 8 eV, the mean ε₂ of the transitions between bands has local peaks of 18 at 2.5 eV and 14 at 5.0 eV. It is already over 1 at 0.3 eV, the lowest energy that is looked at, so no onset is given. A clear window, in which it stays under 1 just above the plasmon, is looked for only where the plasmon lies under 5 eV.", "Between 0.5 and 5 eV, a small sphere of it in water absorbs with its most prominent peak at 1.20 eV, where its cross-section for each volume is 13 μm² per μm³ and ε is −2.2 + 9.8i for the polarisation that absorbs most. By 5 eV that cross-section has risen further, to 37. The sphere's plasmon needs ε₁ near −3.5 and a small ε₂."]}, "run_times": {"this_property": ["r²SCAN single point with independent-particle optics (4 atoms, 864 k-points, 75 bands, k·p interpolation between the k-points): 49 s on 4 vCPUs (Intel Xeon)."]}}